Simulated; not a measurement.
{"formula": "ZnInAlO4", "space_group": "Cmcm", "property": "refractive index and optical absorption", "method": {"name": "r²SCAN by independent particles, moved to HSE06's gap, without excitons, local fields, phonons or spin–orbit coupling", "program": "dft", "known_error": "In our tests on 54 crystals with direct gaps over 1.2 eV, it missed the refractive index measured below the gap by 3% on average, while Abbe numbers were about a quarter too high, and absorption near the edge was often only half the measured."}, "notes": ["The onsets share the error of HSE06's gap. In our tests on 31 oxides and halides of Zn, Cd, Ga, In, Ge, Sn or Sb, HSE06's gap was nearly always narrower than the measured one, by 0.55 eV on average.", "The remaining notes are on the crystal's structure and ground state.", "The gap of an oxide of Zn, Cd, In or tetravalent Sn in r²SCAN is often half the real one."], "structure": {"cell": {"a": 5.771, "b": 8.797, "c": 6.348}, "sites": [["Zn", "4c", 0, 0.3353, 0.25], ["In", "4a", 0, 0, 0], ["Al", "4c", 0, 0.6494, 0.25], ["O", "8f", 0, 0.2409, 0.5213], ["O", "8g", 0.2355, 0.5143, 0.25]], "relaxed_in": "r²SCAN", "starting_structure": "a calculated one from the Alexandria database"}, "values": {"refractive_index_at_long_wavelengths": 1.84, "electronic_permittivity": 3.39, "refractive_index_at_589_nm": 1.87, "refractive_index_at_589_nm_by_polarisation": {"along a": 1.86, "along b": 1.88, "along c": 1.88}, "birefringence_at_long_wavelengths": 0.031, "birefringence_at_589_nm": 0.028, "abbe_number": 37, "onset_of_direct_absorption_at_1_per_μm_eV": 3.82, "onset_above_band_gap_eV": 0.49, "onset_of_direct_absorption_at_10_per_μm_eV": 5.09, "direct_absorption_at_589_nm_per_μm": 0, "efficiency_of_an_ideal_solar_cell_0.5_μm_thick_by_direct_absorption_percent": 0.2}, "ground_state": {"method": "r²SCAN", "program": "dft", "energy_above_hull_meV_per_atom": 92, "magnetic_order": "none"}, "notes_on_the_results": {"notes": ["Every transition is moved up by 1.12 eV, which makes the least direct gap 3.51 eV, as in HSE06. The band gap in HSE06 is 3.34 eV, and without phonons nothing is absorbed between the two.", "The transition across r²SCAN's least direct gap, at Γ, is forbidden or nearly so: its Kane energy 2|p|²/m is under 0.01 eV. The first transition at that point whose mean Kane energy is 1 eV or more lies 0.22 eV higher.", "Direct absorption that is under 1 per μm, but can still matter in a thick piece, begins at the least direct gap of 3.51 eV.", "Some polarisation reaches 1 per μm at 3.74 eV, and at 4.54 eV all of them do, a spread of 0.80 eV. By axis, it is first reached at 3.74 eV along a, 4.47 eV along b and 4.54 eV along c.", "Up to 11 eV, the mean ε₂, smoothed, has peaks of 2.9 at 8.9 eV and 4.0 at 10.2 eV."]}, "run_times": {"this_property": ["HSE06 single point (14 atoms, 64 k-points): 12 s on 16 vCPUs (AMD EPYC).", "r²SCAN single point with independent-particle optics, 2 runs (14 atoms, 128 k-points): 16 s (1 k-point for the optics, 20 empty bands) and 5.0 min (38 empty bands) on 4 vCPUs (Intel Xeon).", "Together these used 24 vCPU-minutes."]}}